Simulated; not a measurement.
{"formula": "C12H12CdCl2N2O2", "space_group": "P-1", "property": "Seebeck coefficient against doping and temperature", "of": {"carriers": "holes"}, "method": {"name": "Boltzmann equation at a constant relaxation time, on HSE06's bands with spin–orbit coupling, as our own script fitted them to its levels and r²SCAN's", "program": "The DFT code and BoltzTraP2 26.3.1", "known_error": "In our only tests with gaps over 1 eV in r²SCAN, on three oxides and TiCoSb, whose gaps reach 2.2 eV, it fell short of all 14 measured coefficients, typically by a third. Our checks add no k-points between the lines that a note describes, so a value can occasionally be off by several times what they show, above all where many bands cross near an edge, as in a supercell."}, "notes": ["Each mass is that of one parabolic band with as many holes and the same conductivity or Seebeck coefficient.", "The values without an axis are for grains of all orientations side by side. In so low a symmetry the axes are the conductivity's principal ones, which are found anew at each doping and temperature.", "While one sign of carrier conducts, the coefficient depends on how the relaxation time changes with energy, and not on its length. The second set of values has scattering in proportion to the density of states, which in doped crystals missed measurements by more, nearly always falling short, and sometimes had the wrong sign.", "The highest power factor is sought among the dopings of 10¹⁷ to 10²¹ per cm³ that give the coefficient the carriers' own sign, and leave the Fermi level within 0.5 eV of the gap.", "Doping only moves the Fermi level in the static crystal's bands, which is crude at 10²¹ per cm³. Phonon drag and polarons are left out, and whether the crystal can be so doped or so heated isn't calculated.", "The remaining notes are on the crystal's structure and ground state.", "The gap in r²SCAN+rVV10 is typically 20 to 30% too narrow, by our tests."], "structure": {"cell": {"a": 3.853, "b": 7.893, "c": 9.94, "alpha": 84.09, "beta": 82.65, "gamma": 83.68}, "sites": [["N", "2i", 0.0152, 0.2154, 0.8044], ["H", "2i", 0.0288, 0.6018, 0.0533], ["H", "2i", 0.0793, 0.9075, 0.6972], ["H", "2i", 0.1955, 0.5969, 0.766], ["H", "2i", 0.184, 0.41, 0.3173], ["H", "2i", 0.4068, 0.6062, 0.1332], ["H", "2i", 0.3437, 0.7023, 0.5309], ["Cd", "1a", 0, 0, 0], ["C", "2i", 0.0201, 0.5129, 0.7345], ["C", "2i", 0.1206, 0.6152, 0.1507], ["C", "2i", 0.1922, 0.2409, 0.6866], ["C", "2i", 0.2687, 0.9464, 0.6127], ["C", "2i", 0.3564, 0.1147, 0.5943], ["C", "2i", 0.4128, 0.8327, 0.519], ["O", "2i", 0.2223, 0.4048, 0.6365], ["Cl", "2i", 0.4186, 0.178, 0.1001]], "relaxed_in": "r²SCAN+rVV10", "starting_structure": "a measured one from the Crystallography Open Database"}, "values": {"net_doping_per_cm3": [1e+18, 1e+19, 1e+20, 1e+21], "seebeck_coefficient_microvolt_per_K": {"300 K": [665, 467, 271, 87], "600 K": [727, 528, 330, 134], "900 K": [756, 558, 359, 160]}, "seebeck_coefficient_with_scattering_by_density_of_states_microvolt_per_K": {"300 K": [631, 433, 238, 82], "600 K": [715, 517, 320, 134], "900 K": [754, 555, 358, 163]}, "seebeck_coefficient_by_axis_microvolt_per_K": {"best conducting": {"300 K": [641, 443, 246, 111], "600 K": [739, 541, 342, 136], "900 K": [755, 557, 358, 152]}, "second": {"300 K": [694, 496, 299, 61], "600 K": [715, 516, 319, 136], "900 K": [758, 560, 362, 169]}, "third": {"300 K": [666, 468, 268, 60], "600 K": [718, 519, 320, 117], "900 K": [752, 554, 356, 161]}}, "conductivity_over_relaxation_time_1e18_per_ohm_m_s": {"300 K": [0.0059, 0.059, 0.57, 4.3], "600 K": [0.0042, 0.042, 0.41, 3.5], "900 K": [0.0033, 0.033, 0.33, 2.9]}, "conductivity_over_relaxation_time_by_axis_1e18_per_ohm_m_s": {"best conducting": {"300 K": [0.0085, 0.085, 0.8, 6.8], "600 K": [0.0061, 0.061, 0.61, 5.6], "900 K": [0.005, 0.05, 0.5, 4.4]}, "second": {"300 K": [0.0072, 0.072, 0.72, 4.8], "600 K": [0.0051, 0.051, 0.49, 3.9], "900 K": [0.004, 0.04, 0.39, 3.4]}, "third": {"300 K": [0.0019, 0.019, 0.18, 1.2], "600 K": [0.0013, 0.013, 0.12, 0.94], "900 K": [0.00098, 0.0098, 0.096, 0.79]}}, "fermi_level_below_the_valence_band_top_eV": {"300 K": [-0.15, -0.09, -0.02, 0.06], "600 K": [-0.34, -0.22, -0.1, 0.04], "900 K": [-0.56, -0.38, -0.2, 0.01]}, "conductivity_mass_in_electron_masses": {"300 K": [4.8, 4.8, 4.9, 6.6], "600 K": [6.8, 6.8, 6.9, 8.2], "900 K": [8.5, 8.5, 8.6, 9.8]}, "seebeck_mass_in_electron_masses": {"300 K": [3.8, 3.8, 3.7, 3.1], "600 K": [3.0, 3.0, 3.0, 2.6], "900 K": [2.5, 2.5, 2.5, 2.2]}, "highest_power_factor_over_relaxation_time_1e10_W_per_m_K2_s": {"300 K": 5.2, "600 K": 7.0, "900 K": 7.7}, "doping_at_that_power_factor_per_cm3": {"300 K": 3e+20, "600 K": 5e+20, "900 K": 7e+20}, "seebeck_coefficient_at_that_power_factor_microvolt_per_K": {"300 K": 178, "600 K": 189, "900 K": 193}, "gap_of_these_bands_eV": 3.65}, "ground_state": {"method": "r²SCAN+rVV10", "program": "dft", "energy_above_hull_meV_per_atom": 215, "magnetic_order": "none"}, "notes_on_the_results": {"notes": ["The bands are r²SCAN's, corrected by a fit to HSE06's own levels at 41 k-points. Near the edges the fit misses a point that is left out of it by about 4 meV, on average.", "The bands have a gap of 3.65 eV, against a gap of 2.89 eV in r²SCAN with spin–orbit coupling.", "Within 0.3 eV of their top, the valence bands have maxima at the zone-boundary point k = (0.5, 0, 0) (one valley). Here k is in the reciprocal axes of the conventional cell. Valleys with a barrier of under 15 meV between them count as one. Where two bands cross, the interpolation can make the crossing look like a valley.", "The sums count the calculated bands' states within 1.2 eV of the band edges, with BoltzTraP2's limit on the Fermi function's argument (fd._FD_XMAX) set to 60. For the second set, our script finds the mean squared velocity at each energy in bins of 0.005 meV, on up to eight randomly shifted k-meshes.", "BoltzTraP2 interpolated the bands from 621 k-points that symmetry leaves distinct, and misses further points near the edges by about 1 meV. The crystal's lattice planes lie up to 9.8 Å apart, so each k-point near a band edge was put on a line of 12 across the zone, at right angles to those planes. As a check, the sums were repeated with lines of half as many, and with a Fourier series that is smoother from one line to the next, each time with other random shifts. That changes the given tables of Seebeck coefficients and conductivities by 1% or less, with a coefficient's size taken as at least 86 μV/K and at most 500."]}, "run_times": {"this_property": ["r²SCAN single point, 2 runs (31 atoms): 6 s (36 k-points) and 13 s (144 k-points) on 16 vCPUs (AMD EPYC).", "r²SCAN single point with band energies, 3 runs (31 atoms, 36 k-points): from 7 s (bands at 15 k-points) to 15 s (bands at 129 k-points) on 16 vCPUs (AMD EPYC), summing to 31 s.", "r²SCAN+SOC single point with band energies, 4 runs (31 atoms, 36 k-points): from 17 s (bands at 11 k-points) to 44 s (bands at 91 k-points) on 16 vCPUs (AMD EPYC), summing to 2.4 min.", "Gaussian-process model of a hybrid's correction to the bands, 3 runs: 1 to 2 s each on 4 vCPUs (Intel Xeon), summing to 5 s.", "HSE06+SOC single point with band energies, 2 runs (31 atoms, 20 k-points, light settings): 99 s (bands at 12 k-points) and 1.9 min (bands at 18 k-points) on 16 vCPUs (AMD EPYC).", "r²SCAN+SOC single point with band energies, 4 runs (31 atoms, 36 k-points): from 55 s (bands at 110 k-points) to 3.0 min (bands at 109 k-points) on 16 vCPUs (Intel Xeon), summing to 8.6 min.", "BoltzTraP2, band interpolation and Boltzmann transport, 3 runs (31 atoms, 8 bands): from 12 s (312 irreducible k-points) to 17 s (621 irreducible k-points) on 4 vCPUs (AMD EPYC), summing to 41 s.", "BoltzTraP2, band interpolation and search for valleys (31 atoms, 8 bands, 190 irreducible k-points): 2 s on 4 vCPUs (AMD EPYC).", "Together these used 4.1 vCPU-hours."]}}